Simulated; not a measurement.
{"formula": "Ra2Cu2CmNbO8", "space_group": "P4/mmm", "property": "band gap", "method": {"name": "HSE06, without phonons or spin–orbit coupling", "program": "dft", "known_error": "We have no test on such magnets, and in our tests on four magnetic dioxides of actinides HSE06 missed the measured gap by 0.3 eV on average."}, "notes": ["Whether the gap is direct is judged in the zone of the magnetic cell, which is twice as large as the crystal's primitive cell and folds its bands.", "HSE06 with spin–orbit coupling isn't set up here for magnets.", "Spin–orbit coupling, which is left out, may change this gap.", "The remaining notes are on the crystal's structure and ground state.", "Nearly all the compounds of Cm and Ra from which the hull is built are copies of like elements' compounds, so a missing competing phase is likelier than usual.", "r²SCAN binds monovalent Cu in oxides too weakly against divalent Cu and the metal, by about 0.1 eV for each Cu atom in our test against measurement. So it makes Cu₂O unstable against CuO and Cu, though the real one is stable.", "r²SCAN can choose the wrong magnetic order, or give one to a crystal that really has none."], "values": {"band_gap_eV": 2.12, "gap_type": "direct", "least_direct_gap_eV": 2.12, "band_gap_with_spin_orbit_eV": null}, "structure": {"cell": {"a": 3.978, "c": 12.296}, "sites": [["Ra", "2g", 0, 0, 0.3049], ["Cu", "2h", 0.5, 0.5, 0.1331], ["Cm", "1a", 0, 0, 0], ["Nb", "1d", 0.5, 0.5, 0.5], ["O", "2e", 0, 0.5, 0.5], ["O", "2h", 0.5, 0.5, 0.3401], ["O", "4i", 0, 0.5, 0.1212]], "relaxed_in": "r²SCAN", "starting_structure": "a guess, made by putting other elements into another crystal's structure, with its cell estimated from like compounds, by learned potentials and a fit to DFT's volumes"}, "ground_state": {"method": "r²SCAN", "program": "dft", "energy_above_hull_meV_per_atom": 18, "band_gap_eV": 0.16, "band_gap_with_spin_orbit_eV": 0.0, "magnetic_order": "antiferromagnetic"}, "run_times": {"this_property": ["HSE06 single point with band energies (28 atoms, 18 k-points, bands at 3 k-points, spin-polarised): 12 min on 32 vCPUs (Intel Xeon)."]}}